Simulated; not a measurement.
{"film": "densified amorphous SiO₂", "gas": "NO", "method": "Plane-wave PAW DFT in VASP 6.6.1, at Γ, in fixed periodic cells with one neutral molecule or atom of the gas. The learned potential PET-MAD-S 1.6, with D3, proposed the sites and paths, and chose the optimiser's steps. It knows no spin, so it was shown N₂ in place of NO. The search can therefore miss places where NO takes an electron from the film or reacts with it. Any structure here was then relaxed on r²SCAN+rVV10's own forces, with a cutoff of 400 eV and VASP's standard PAW datasets for most non-metals. Those settings also gave the vibrations, and leave multiple bonds such as N₂'s about 1% too long. Energies are single points at those structures, with more accurate datasets and a cutoff of 600 eV, in r²SCAN+rVV10, rev-vdW-DF2, PBE0-D3(BJ) and r²SCAN. The last lacks long-range dispersion, and any of them may prefer another site or path than the first's. NO is held in its doublet, and DFT tried it both ways round at each proposed place. Energies have no zero-point or thermal term, unless they say so.", "cells": "The film is modelled by 5 periodic cells, with no surface, which were chosen from 12 for a low energy and a wide gap. Each was built from chosen groups, with no dangling bond, by Wooten, Winer and Weaire's bond switching on our own rough springs, at a chosen 2.7 g/cm³, so its chemistry is assumed, and a deposited film has more defects. The learned potential PET-MAD-S 1.6 then relaxed each, with or without a brief anneal, and kept whichever of 40 or more local disturbances lowered it, and r²SCAN+rVV10 relaxed it to zero stress. This case tried 5 of them, with their atoms relaxed again in VASP.", "check_against_measurements": "This case has no verdict of its own. r²SCAN+rVV10's medians, with zero-point energy, were compared with measurements by marks that were set beforehand. Plain, melt-quenched amorphous SiO₂ passes, against silica glass. For He, Ne, H₂, O₂, Ar and N₂ the barriers to diffusion are off by 0.11 eV (14%) on average, and the permeabilities, at 200 to 1,000 °C, by a factor of 5. With Kr too, the permeabilities' activation energies are off by 0.16 eV (19%). Ar's barriers are too high, and O₂'s and N₂'s too low. SiO₂ of ordinary density that was built by bond switching is too open: its permeabilities are about 30 times too high, and their activation energies just miss their mark of 25%. A looser set of four barriers to diffusion, whose real films may differ from these cells, is off by 44%, and misses its mark of 35%. He's in amorphous ZrSiO₄ is within 1%, and water's is too low by under 10% in SiO₂ and by about a quarter in porous SiCOH, but H₂'s in hydrogenated carbon is six times too high. Against membranes that probably have pores or defects, with no mark, the activation energies of He and H₂ in SiC:H are six to eight times too high, and in the most methylated SiCOH, He's is about 20% too high and CO₂'s a third of the measured one. So a deposited film may pass a gas far more easily than these cells do.", "known_errors": "These are of the barrier to permeation in r²SCAN+rVV10, with percentages of the values' mean size. A case's cells scatter by 0.42 eV (37%) on average, as a standard deviation, so a median of five is itself rough. In cells of 22 films, nearly all of light elements, eight k-points or single points in a second code (our DFT code) each moved it by under 0.01 eV (under 1%) on average. Relaxing at the final settings moved it by 0.02 eV (1%), mostly through one cell that fell by a fifth. In the learned potential, eight copies of the cell with one molecule lowered it by 0.04 eV (3%) on average, and by up to 0.12 eV, in the 20 that converged. A harder search from another seed gave the same value, to 0.03 eV, in 24 of 28 cells, a lower one in two, a higher one in one, and no path in one. ", "film_alone": {"atoms_in_a_cell": {"Si": 40, "O": 80}, "density_g_per_cm3": 2.55, "median_gap_at_Γ_eV": {"r²SCAN+rVV10": 6.13, "rev-vdW-DF2": 5.42, "PBE0-D3(BJ)": 8.2, "r²SCAN": 6.24}}, "definitions": "A cell's path is the lowest that was found on which the gas can go on without end, in any one direction, through the periodic film. A window is a narrow place between two voids, and a top is a maximum of the energy along a path. The barrier to permeation is the highest top's energy minus the free gas's, and is negative where the whole path lies below that. The barrier to diffusion is that top's energy minus the cell's lowest site's, for a gas that has come to equilibrium among the sites. The gas has to stay whole, with no new covalent bond, though it may bind to a metal's ion, and H₂O, NH₃, HF and H₂ to any cation. Nothing here includes pinholes, cracks, grain boundaries, pores wider than a cell or transport after a reaction, any of which can carry far more in a real film. The potential searched the windows, dropping any hop in which the gas reacts, and it alone shows that a path joins up. DFT converged those of its tops that could be the highest, and their rivals, and then relaxed to both sides of the highest. A ring is a loop of the film's bonds at that top. The gas is followed in straight lines from the top to the minima on both sides, and may cross the smallest ring well before or after the top, which counts only if that ring is still whole. A larger ring is also named if one was found around the gas at the top. A top's lowest vibration is taken for the one along the path, and is left out. The gas's vibrations are harmonic, with the film held. One whose force constant is negative or under 0.05 eV/Å² is listed as soft, and is raised to that wherever it's used. The film's strain energy is that of its atoms as they stand, with the gas taken away, minus the relaxed film's. Two of the film's atoms count as bonded up to 0.33 Å beyond their covalent radii's sum, but not a metal to a metal, Si or Ge, nor two cations that only share an edge. A bond is listed as broken or made only if their distance also changes by more than 0.5 Å.", "cells_with_a_value": 5, "doubts": ["Some of these results are doubtful; see the notes after them."], "median_barrier_to_permeation_eV": {"r²SCAN+rVV10": 1.48, "rev-vdW-DF2": 1.64, "PBE0-D3(BJ)": 1.72, "r²SCAN": 1.79}, "methods_with_dispersion_agree_on_that": {"on_the_sign": true, "spread_eV": 0.24, "as_a_percent_of_r²SCAN+rVV10's": 16}, "median_barrier_to_diffusion_eV": {"r²SCAN+rVV10": 1.68, "rev-vdW-DF2": 1.71, "PBE0-D3(BJ)": 1.74, "r²SCAN": 1.7}, "r²SCAN+rVV10's_medians_with_the_gas's_zero-point_energy_eV": {"permeation": 1.54, "diffusion": 1.69}, "rough_permeability": {"about": "By transition-state theory at each cell's highest top alone: (kT/h) × (q_top/q_gas) × exp(−E/kT) × L²/(3V) ÷ RT. E is the barrier to permeation with no zero-point energy, L the path's repeat and V the cell's volume. q_top is the partition function of the gas's vibrations there, less the lowest, and q_gas the free ideal gas's in a unit volume, both from the bottoms of their wells. Every method takes r²SCAN+rVV10's vibrations. For a dilute gas, the flux through a film is this times the difference in pressure, divided by the thickness. It leaves out other paths and tops, tunnelling, the film's own motion and any change in the film on heating. It's therefore uncertain by a power of ten at best, and by many where the barrier is high, the film is cold or the cells differ.", "median_log10_of_mol_per_m_s_Pa": {"25 °C": {"r²SCAN+rVV10": -41.7, "rev-vdW-DF2": -44.5, "PBE0-D3(BJ)": -45.8, "r²SCAN": -47.0}, "200 °C": {"r²SCAN+rVV10": -32.1, "rev-vdW-DF2": -33.9, "PBE0-D3(BJ)": -34.7, "r²SCAN": -35.5}, "400 °C": {"r²SCAN+rVV10": -27.2, "rev-vdW-DF2": -28.5, "PBE0-D3(BJ)": -29.0, "r²SCAN": -29.5}, "900 °C": {"r²SCAN+rVV10": -22.1, "rev-vdW-DF2": -22.9, "PBE0-D3(BJ)": -23.1, "r²SCAN": -23.5}}, "r²SCAN+rVV10's_in_each_cell": {"25 °C": [-50.3, -32.0, -41.7, -39.2, -43.0], "200 °C": [-37.6, -26.0, -32.1, -30.6, -32.9], "400 °C": [-31.2, -22.9, -27.2, -26.1, -27.8], "900 °C": [-24.5, -19.7, -22.1, -21.5, -22.5]}}, "by_cell": {"cell 1": {"search": "The potential tried 71 windows and relaxed 16 hops among 39 sites, in 18,323 force calls. The path repeats after 11.4 Å. DFT was run at 1 of its 4 tops, and at 0 of rival paths.", "highest_top": {"energy_above_the_free_gas_eV": {"r²SCAN+rVV10": 1.96, "rev-vdW-DF2": 2.06, "PBE0-D3(BJ)": 2.2, "r²SCAN": 2.28}, "r²SCAN+rVV10": {"it_is": "a converged saddle", "zero-point_energy_above_the_free_gas's_eV": 0.07, "gas's_wavenumbers_per_cm": [200, 280, 310, 370, 1940], "gas's_bonds_Å": [1.168], "nearest_contacts_Å": "N···O 2.23, O···O 2.31, O···O 2.42, O···O 2.52, O···O 2.74, O···Si 2.77", "gas's_Bader_charge": -0.08, "gas's_share_of_its_free_spin": 0.96, "from_its_centre_to_the_untouched_film's_nearest_atom_Å": 1.9, "film's_largest_move_Å": "O 0.49", "film's_strain_energy_eV": 1.0, "film's_bonds_changed": "none", "gas's_atoms_from_its_centre_Å": "N -0.23 0.29 -0.50; O 0.20 -0.25 0.44", "film's_atoms_within_4_Å_of_that_centre": "O -2.01 -1.06 -0.52; O 2.18 -0.66 -0.67; O 0.17 1.94 1.47; O -1.76 0.09 1.99; O 0.16 -2.74 -0.71; Si -2.73 -0.56 0.86; Si 2.58 0.83 -1.11; Si -0.77 1.24 2.57; Si -1.38 -2.46 -1.08; O 2.42 1.89 0.10; O 1.69 1.32 -2.37; Si 1.45 2.79 1.00; Si 2.99 -1.80 0.11; Si 0.65 -3.53 0.61; O -0.37 -3.21 1.83; O 2.11 -2.93 0.88; Si 0.66 0.94 -3.57; O 0.54 -0.68 -3.67; O -0.78 1.63 -3.32; O -3.75 0.57 0.36; O 0.13 0.66 3.81; O -1.49 -2.52 -2.67; O -1.28 3.43 -1.60"}}, "barrier_to_diffusion_eV": {"r²SCAN+rVV10": 1.94, "rev-vdW-DF2": 1.89, "PBE0-D3(BJ)": 2.01, "r²SCAN": 1.96}, "the_step_across_that_top_in_r²SCAN+rVV10": {"gas's_move_Å": 4.7, "film's_largest_move_Å": 0.3, "smallest_ring_found_that_the_gas_passes_through": "Si₇O₇", "top_above_the_minima_on_its_two_sides,_at_the_relaxations'_settings_eV": [1.26, 1.69]}}, "cell 2": {"search": "The potential tried 71 windows and relaxed 19 hops among 26 sites, in 18,758 force calls. The path repeats after 11.6 Å. DFT was run at 3 of its 6 tops, and at 0 of rival paths. It found a dip beside the highest, and so searched on beyond that.", "highest_top": {"energy_above_the_free_gas_eV": {"r²SCAN+rVV10": 0.9, "rev-vdW-DF2": 1.06, "PBE0-D3(BJ)": 1.06, "r²SCAN": 1.18}, "r²SCAN+rVV10": {"it_is": "a converged saddle", "zero-point_energy_above_the_free_gas's_eV": 0.06, "gas's_wavenumbers_per_cm": [160, 230, 270, 350, 1970], "gas's_bonds_Å": [1.164], "nearest_contacts_Å": "O···O 2.39, N···O 2.43, O···O 2.56, N···O 2.58, O···O 2.60, N···Si 2.64", "gas's_Bader_charge": -0.04, "gas's_share_of_its_free_spin": 0.95, "from_its_centre_to_the_untouched_film's_nearest_atom_Å": 1.93, "film's_largest_move_Å": "O 0.53", "film's_strain_energy_eV": 0.47, "film's_bonds_changed": "none", "gas's_atoms_from_its_centre_Å": "N 0.42 -0.45 -0.08; O -0.37 0.39 0.07", "film's_atoms_within_4_Å_of_that_centre": "O -2.00 -1.04 -0.92; O 1.06 -0.59 2.26; O 1.07 1.99 1.47; Si 1.97 0.68 1.74; O 1.24 -1.04 -2.45; O -1.29 1.17 -2.38; O -0.15 2.87 -0.69; O 3.05 0.33 0.57; Si -2.45 0.08 -2.01; Si -1.52 -2.56 -1.08; Si 0.19 3.22 0.86; O -1.55 -1.44 2.63; O -0.95 -3.25 0.29; Si -0.17 -0.86 3.29; Si -1.13 2.74 -1.95; O 2.53 1.25 -2.22; O -0.51 -2.86 -2.29; Si 2.60 -0.26 -2.79; O -0.53 0.59 3.92"}}, "barrier_to_diffusion_eV": {"r²SCAN+rVV10": 1.27, "rev-vdW-DF2": 1.34, "PBE0-D3(BJ)": 1.3, "r²SCAN": 1.28}, "the_step_across_that_top_in_r²SCAN+rVV10": {"gas's_move_Å": 3.7, "film's_largest_move_Å": 0.3, "smallest_ring_found_that_the_gas_passes_through": "Si₈O₈", "top_above_the_minima_on_its_two_sides,_at_the_relaxations'_settings_eV": [0.89, 0.38]}}, "cell 3": {"search": "The potential tried 74 windows and relaxed 54 hops among 26 sites, in 44,115 force calls. The path repeats after 11.6 Å. DFT was run at 1 of its 3 tops, and at 1 of rival paths. It found a dip beside the highest, and so searched on beyond that.", "highest_top": {"energy_above_the_free_gas_eV": {"r²SCAN+rVV10": 1.48, "rev-vdW-DF2": 1.62, "PBE0-D3(BJ)": 1.72, "r²SCAN": 1.79}, "r²SCAN+rVV10": {"it_is": "a converged saddle", "zero-point_energy_above_the_free_gas's_eV": 0.06, "gas's_wavenumbers_per_cm": [130, 210, 330, 340, 1920], "gas's_bonds_Å": [1.171], "nearest_contacts_Å": "N···O 2.23, N···O 2.51, N···O 2.52, O···O 2.55, O···O 2.65, O···Si 2.66", "gas's_Bader_charge": -0.09, "gas's_share_of_its_free_spin": 0.97, "from_its_centre_to_the_untouched_film's_nearest_atom_Å": 2.04, "film's_largest_move_Å": "O 0.41", "film's_strain_energy_eV": 0.61, "film's_bonds_changed": "none", "gas's_atoms_from_its_centre_Å": "N 0.59 -0.19 0.10; O -0.52 0.16 -0.08", "film's_atoms_within_4_Å_of_that_centre": "O 1.41 1.73 0.89; O -0.70 -2.35 0.06; O 0.28 -1.04 -2.24; O -0.86 -0.99 2.27; Si 0.05 2.61 0.78; O -0.51 2.63 -0.75; Si -0.08 -2.40 -1.42; O -1.11 2.04 1.74; Si -0.54 -2.48 1.68; O -1.70 0.88 -2.55; O -3.18 0.77 0.68; Si -1.11 2.38 -2.24; O 3.52 0.22 0.23; Si 3.02 1.58 0.97; O 1.34 -3.11 -1.15; Si -2.70 1.82 1.81; O -3.34 -1.75 0.02; Si 1.40 -0.85 -3.41; O 0.90 -3.03 2.17; Si -0.90 -0.59 3.84"}}, "barrier_to_diffusion_eV": {"r²SCAN+rVV10": 1.68, "rev-vdW-DF2": 1.71, "PBE0-D3(BJ)": 1.74, "r²SCAN": 1.7}, "the_step_across_that_top_in_r²SCAN+rVV10": {"gas's_move_Å": 4.5, "film's_largest_move_Å": 0.5, "smallest_ring_found_that_the_gas_passes_through": "Si₉O₉", "larger_ring_found_around_the_gas_at_the_top": "Si₁₀O₁₀", "top_above_the_minima_on_its_two_sides,_at_the_relaxations'_settings_eV": [0.09, 1.53]}}, "cell 4": {"search": "The potential tried 71 windows and relaxed 16 hops among 31 sites, in 21,246 force calls. The path repeats after 11.7 Å. DFT was run at 1 of its 5 tops, and at 3 of rival paths.", "highest_top": {"energy_above_the_free_gas_eV": {"r²SCAN+rVV10": 1.32, "rev-vdW-DF2": 1.66, "PBE0-D3(BJ)": 1.48, "r²SCAN": 1.6}, "r²SCAN+rVV10": {"it_is": "a converged saddle", "zero-point_energy_above_the_free_gas's_eV": 0.06, "gas's_wavenumbers_per_cm": [170, 240, 280, 330, 1950], "gas's_bonds_Å": [1.167], "nearest_contacts_Å": "N···O 2.36, O···O 2.55, O···O 2.56, O···Si 2.56, N···O 2.60, N···O 2.67", "gas's_Bader_charge": -0.05, "gas's_share_of_its_free_spin": 0.95, "from_its_centre_to_the_untouched_film's_nearest_atom_Å": 1.68, "film's_largest_move_Å": "O 1.01", "film's_strain_energy_eV": 0.67, "part_of_that_which_stays_once_the_film_is_relaxed_without_the_gas_eV": 0.08, "film's_bonds_changed": "none", "gas's_atoms_from_its_centre_Å": "N 0.56 0.03 -0.26; O -0.49 -0.02 0.23", "film's_atoms_within_4_Å_of_that_centre": "O 0.33 -2.32 -0.34; O 0.45 1.45 2.10; O 0.21 2.60 -0.28; Si -0.52 2.37 1.15; O -1.16 -1.25 -2.24; O -2.02 1.11 -1.66; Si 0.16 -2.09 -1.94; O 0.74 -1.56 2.31; O -2.05 1.91 0.84; Si 0.23 -2.69 1.22; O 1.86 1.41 -2.15; Si -2.98 1.44 -0.41; O 1.49 -1.52 -2.63; Si 1.34 2.77 -1.43; Si -1.98 0.00 -2.81; O 3.07 0.69 1.87; Si 1.99 1.73 2.54; O -1.31 -3.08 1.57; O -3.85 0.16 0.08"}}, "barrier_to_diffusion_eV": {"r²SCAN+rVV10": 1.63, "rev-vdW-DF2": 1.86, "PBE0-D3(BJ)": 1.66, "r²SCAN": 1.65}, "the_step_across_that_top_in_r²SCAN+rVV10": {"gas's_move_Å": 6.2, "film's_largest_move_Å": 1.0, "smallest_ring_found_that_the_gas_passes_through": "Si₈O₈", "top_above_the_minima_on_its_two_sides,_at_the_relaxations'_settings_eV": [0.55, 1.54]}}, "cell 5": {"search": "The potential tried 73 windows and relaxed 71 hops among 43 sites, in 48,354 force calls. The path repeats after 11.8 Å. DFT was run at 4 of its 5 tops, and at 0 of rival paths.", "highest_top": {"energy_above_the_free_gas_eV": {"r²SCAN+rVV10": 1.54, "rev-vdW-DF2": 1.64, "PBE0-D3(BJ)": 1.79, "r²SCAN": 1.86}, "r²SCAN+rVV10": {"it_is": "a converged saddle", "zero-point_energy_above_the_free_gas's_eV": 0.06, "gas's_wavenumbers_per_cm": [200, 210, 270, 340, 1970], "gas's_bonds_Å": [1.163], "nearest_contacts_Å": "O···O 2.46, O···Si 2.49, O···O 2.52, N···O 2.53, O···O 2.55, N···O 2.57", "gas's_Bader_charge": -0.06, "gas's_share_of_its_free_spin": 0.94, "from_its_centre_to_the_untouched_film's_nearest_atom_Å": 2.05, "film's_largest_move_Å": "O 0.52", "film's_strain_energy_eV": 0.69, "film's_bonds_changed": "none", "gas's_atoms_from_its_centre_Å": "N -0.17 -0.56 -0.20; O 0.15 0.49 0.18", "film's_atoms_within_4_Å_of_that_centre": "O -2.14 0.64 1.07; O 2.19 -0.57 -1.11; O -1.55 1.92 -1.08; Si 2.42 1.00 -0.70; O 1.32 1.80 -1.63; Si -2.59 0.89 -0.42; O 0.70 0.35 2.72; O -2.58 -0.54 -1.21; O 2.54 1.05 0.96; Si 2.13 -1.97 -0.26; O 2.21 -1.48 1.28; Si 2.16 -0.08 2.11; O -1.54 -2.70 0.18; O 0.96 -3.09 -0.22; Si -2.82 -1.95 -0.42; O -0.38 0.80 -3.52; Si 0.51 2.09 -3.02; Si -2.47 1.02 2.58; Si -0.33 -3.68 0.58; Si -0.26 -0.40 3.81; O -1.82 -0.22 3.40"}}, "barrier_to_diffusion_eV": {"r²SCAN+rVV10": 1.73, "rev-vdW-DF2": 1.71, "PBE0-D3(BJ)": 1.81, "r²SCAN": 1.75}, "the_step_across_that_top_in_r²SCAN+rVV10": {"gas's_move_Å": 3.5, "film's_largest_move_Å": 0.5, "smallest_ring_found_that_the_gas_passes_through": "Si₇O₇", "larger_ring_found_around_the_gas_at_the_top": "Si₈O₈", "top_above_the_minima_on_its_two_sides,_at_the_relaxations'_settings_eV": [0.34, 1.74]}}}, "notes_on_the_results": {"doubts": ["The search in cell 1 stopped at its limit, so a lower path is more likely to have been missed there.", "The search in cell 4 stopped at its limit, so a lower path is more likely to have been missed there."]}, "run_times": ["r²SCAN+rVV10 relaxation and vibrations of the free gas, in VASP (2 atoms): 623 s on 16 vCPUs (Intel Xeon).", "single points in r²SCAN+rVV10, then rev-vdW-DF2, then r²SCAN, then PBE0-D3(BJ), in VASP, 16 runs (2 to 122 atoms): 379 to 6,393 s each on 16 vCPUs (AMD EPYC, Intel Xeon).", "r²SCAN+rVV10 relaxation of the film alone, in VASP, 10 runs (120 atoms): 204 to 591 s each on 16 vCPUs (AMD EPYC, Intel Xeon).", "the search for sites and paths with the learned potential PET-MAD-S 1.6, 5 runs (122 atoms): 4,415 to 11,298 s each on 16 vCPUs (AMD EPYC, Intel Xeon).", "r²SCAN+rVV10 relaxation of the gas at a site, in VASP, 24 runs (122 atoms): 547 to 1,493 s each on 16 vCPUs (AMD EPYC, Intel Xeon).", "r²SCAN+rVV10 search for the saddle at a top, in VASP, 30 runs (122 atoms): 898 to 9,066 s each on 16 vCPUs (AMD EPYC, Intel Xeon).", "r²SCAN+rVV10 relaxations from both sides of the highest top, in VASP, 6 runs (122 atoms): 2,538 to 5,132 s each on 16 vCPUs (AMD EPYC, Intel Xeon).", "single points in r²SCAN+rVV10, in VASP, 10 runs (120 atoms): 193 to 592 s each on 16 vCPUs (AMD EPYC, Intel Xeon).", "r²SCAN+rVV10 vibrations of the gas in the held film, in VASP, 10 runs (122 atoms): 1,645 to 3,355 s each on 16 vCPUs (AMD EPYC, Intel Xeon)."]}